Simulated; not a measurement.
{"what": "The passage of one Se atom through graphene with a divacancy whose 4 rim atoms are replaced by N and O in turn.", "series": ["Non-metal atoms through graphene with a divacancy whose 4 rim atoms are replaced by N and O in turn (the atom changes)", "Se atoms through openings in graphene (the opening changes)"], "method": "Plane-wave PAW DFT in VASP 6.6.1, with Gaussian smearing of 0.05 eV, and a correction of the energy for the cell's dipole. Structures, and every value that names no other method, are from r²SCAN+rVV10 on a shifted 2×2 k-mesh, at its own lattice constant. Structures, paths and vibrations are on quicker settings (450 eV, coarser grids and softer datasets), and the values under energies are single points at 500 eV. At each minimum and top the next lower total moment was tried too. So was the next higher, if the free guest and the empty sheet have that much, if moments were opposed, or if the gap for turning a spin was under 1.2 eV. Where a low-lying state had two or more unpaired electrons on separate atoms, one start with those opposed was tried as well. The values of HSE06+D3(BJ), rev-vdW-DF2, RPBE+D3(0) are single points at those structures, from r²SCAN+rVV10's lowest spin state and any of another total within 0.4 eV, and not their own minima or saddles. D3 is added by the library dftd3, with no three-body term. Each value under energies includes the change that r²SCAN+rVV10 gave on a shifted 4×4 k-mesh. The periodic cell is neutral, with one guest, and the sheet free-standing, with no substrate or field. Spin is collinear, with no spin–orbit coupling. Energies are static, with no zero-point or thermal terms, except where they say so.", "search": "The learned potential PET-MAD-S 1.6 proposed the structures: it dropped the atom on up to ten spots of each face (or of one, where they're alike) and put it at 16 random places in the sheet, all within 2.5 Å of the defect's middle, and relaxed 11 ways through, of which 3 had their minima relaxed in DFT. The minima and tops given here were then relaxed in r²SCAN+rVV10, with every atom free and the cell fixed, by our own optimiser. A hop's images were roughly relaxed across it, each with a spring to its proposed place, and its saddle was then converged with no spring. A saddle's order was tested only in the guest's own vibrations. The atom was also dropped into the widest channel in r²SCAN+rVV10 itself, and straight over the potential's best landing if that lay within the sheet and no other drop had reached it. The path is the lowest over all those hops, which may be joined through copies by symmetry. Hops that looked far lower than the highest weren't climbed. No path was tried on which the atom stays behind in place of one of the sheet's, or carries one away, so a lower route may exist.", "lab_check": "This kind missed its only measured barrier: r²SCAN+rVV10 gives 4.2 eV for H through flat graphene, four times the 1.0 eV that one lab infers for it (Sun et al., arXiv:1912.09220), perhaps of another process. H's binding to graphene is within 3% of a value inferred from its lifetime on graphite, and Si's bond in graphene's vacancy within 4% of its imaged length. Six of seven observed sites or moments are right. The exception is H on h-BN, which is seen on B in a thin film, and here rests unbonded. Nothing is checked for the chalcogenides, or for a barrier at a defect.", "known_errors": "The search can miss a lower path or minimum. Two random cases that were searched again, harder and from another seed, gave the same within 1 meV, which is too few to say how often. The cell's size is still untested for atoms. The other functionals are at the main one's lattice constant, so part of their spread is strain. In graphene and h-BN, RPBE gains about 0.8 eV for each Å by which the sheet's bonds lengthen in all, which can be most of a low barrier, and rev-vdW-DF2 a third of that. ", "definitions": "A minimum counts if the guest has pulled none of the sheet's atoms from its place and lies within 3.3 Å of the defect's axis, or else only where no other was found. A landing is the lowest such one that an atom dropped from that side relaxed into, which can lie within the sheet, or any lower one on the paths at over 0.5 Å from the middle on that side, if the way from there has the same top. A barrier is the path's top over that landing, so it leaves out the energy to get away again afterwards. The binding energy is the free atom's and the empty sheet's, less that of the deepest minimum that counts, which needn't lie on the path. A height is over the sheet's middle plane, as that lies about the atom. ", "empty_sheet": {"cell": "C66O2N2", "lattice_constant_A": 2.456, "faces_are_alike": true, "widest_straight_channel_radius_to_the_nuclei_A": 1.88, "buckling_A": 0.01, "cell_moment_muB": 0, "about": "It was relaxed from the lowest form that an earlier search, in our DFT code, had found from starts near the plain cut. One whose atoms have hopped to other sites could be lower.", "largest_move_as_the_opening_relaxed_A": 0.11}, "free_atom_moment_muB": {"r²SCAN+rVV10": 2.0, "HSE06+D3(BJ)": 2.0, "rev-vdW-DF2": 2.0, "RPBE+D3(0)": 2.0}, "outcome": "There is no barrier to give, as no path gave a reliable top.", "energies": {"binding_energy_eV": {"r²SCAN+rVV10": 1.0, "HSE06+D3(BJ)": 0.85, "rev-vdW-DF2": 1.29, "RPBE+D3(0)": 0.93}, "deepest_minimum_over_an_adatom_on_the_perfect_sheet_eV": {"r²SCAN+rVV10": -0.8, "HSE06+D3(BJ)": -0.63, "rev-vdW-DF2": -1.04, "RPBE+D3(0)": -0.71}}, "agreement": {"binding_energy": "The 4 functionals span 0.44 eV (44% of r²SCAN+rVV10's value), and agree on the sign."}, "landing_from_above": {"height_A": 1.92, "nearest_neighbours_A": {"N": [1.87]}, "moment_in_the_guest's_paw_sphere_muB": 0.01, "guest_bader_charge_e": 0.1, "largest_move_of_a_sheet_atom_A": 0.62, "cell_moment_muB": 0}, "structures": {"about": "Cartesian positions in Å, from r²SCAN+rVV10, of the guest and then of 24 of the sheet's atoms about its way.", "cell": [[14.737, 0.0, 0.0], [-7.368, 12.762, 0.0], [0.0, 0.0, 14.0]], "empty": ["C -1.79 2.49 0.00", "O -0.58 1.84 0.00", "C -1.82 3.90 0.00", "C 1.82 -3.90 0.00", "O 0.58 -1.84 0.00", "C 1.79 -2.49 0.00", "N 1.84 0.40 0.00", "C 2.99 -0.27 0.00", "C 0.62 2.51 0.00", "C 1.85 1.75 0.00", "C -0.61 4.62 0.00", "C 0.63 3.90 0.00", "C 2.98 -1.73 0.00", "C 3.07 2.50 0.00", "C -4.28 -0.38 0.00", "C -4.30 -1.79 0.00", "C -3.07 -2.50 0.00", "C -2.99 0.27 0.00", "N -1.84 -0.40 0.00", "C -4.24 2.45 0.00", "C -2.98 1.73 0.00", "C -0.63 -3.90 0.00", "C -1.85 -1.75 0.00", "C -0.62 -2.51 0.00"], "landing_from_above": ["Se -0.87 0.11 2.07", "C -1.79 2.50 -0.01", "O -0.58 1.84 -0.11", "C -1.82 3.90 -0.04", "C 1.82 -3.90 0.04", "O 0.58 -1.85 0.14", "C 1.79 -2.49 0.06", "N 1.84 0.40 -0.10", "C 2.99 -0.27 -0.04", "C 0.62 2.51 -0.14", "C 1.84 1.75 -0.12", "C -0.60 4.63 -0.08", "C 0.62 3.90 -0.12", "C 2.98 -1.73 0.01", "C 3.06 2.50 -0.10", "C -4.27 -0.37 0.08", "C -4.29 -1.79 0.10", "C -3.06 -2.50 0.11", "C -3.02 0.31 0.23", "N -1.91 -0.44 0.62", "C -4.24 2.46 0.05", "C -2.98 1.74 0.11", "C -0.63 -3.91 0.06", "C -1.83 -1.79 0.27", "C -0.62 -2.51 0.17"]}, "run_times": ["r²SCAN+rVV10 relaxations of the perfect sheet's unit in VASP, at eight lattice constants (2 atoms): 292 s on 8 vCPUs (AMD EPYC).", "r²SCAN+rVV10 relaxation in VASP, with any trials of other spin states, 13 runs (70 to 71 atoms): 1,140 to 9,158 s each on 16 vCPUs (AMD EPYC, Intel Xeon).", "a search for resting places and paths, by the learned potential PET-MAD-S 1.6 (71 atoms): 1,238 s on 8 vCPUs (AMD EPYC).", "r²SCAN+rVV10 relaxation of one image across its path, in VASP, 51 runs (71 atoms): 1,007 to 10,557 s each on 16 vCPUs (AMD EPYC, Intel Xeon).", "r²SCAN+rVV10 search for a saddle in VASP, with the guest's vibrations and any trials of other spin states there, 5 runs (71 atoms): 2,731 to 23,511 s each on 16 vCPUs (AMD EPYC, Intel Xeon).", "r²SCAN+rVV10 search for a saddle in VASP, which didn't settle, 2 runs (71 atoms): 5,412 to 10,565 s each on 16 vCPUs (AMD EPYC).", "r²SCAN+rVV10 search for the lowest crossing of two spin states, in VASP (71 atoms): 18,537 s on 16 vCPUs (AMD EPYC).", "single points in VASP, with any trials of other spin states, by r²SCAN+rVV10, rev-vdW-DF2, RPBE+D3(0), 3 runs (70 to 71 atoms): 3,869 to 11,364 s each on 16 vCPUs (AMD EPYC).", "single points in VASP, with any trials of other spin states, by r²SCAN+rVV10, HSE06+D3(BJ), 3 runs (70 to 71 atoms): 2,353 to 24,521 s each on 32 vCPUs (AMD EPYC).", "single points in VASP, with any trials of other spin states, by r²SCAN+rVV10 (70 atoms): 4,557 s on 16 vCPUs (AMD EPYC).", "the guest's vibrations by finite differences, in r²SCAN+rVV10, in VASP (71 atoms): 1,882 s on 16 vCPUs (AMD EPYC).", "single points in VASP, with any trials of other spin states, by r²SCAN+rVV10, rev-vdW-DF2, RPBE+D3(0) (1 atoms): 511 s on 8 vCPUs (AMD EPYC).", "single points in VASP, with any trials of other spin states, by r²SCAN+rVV10, HSE06+D3(BJ) (1 atoms): 389 s on 8 vCPUs (AMD EPYC).", "single points in VASP, with any trials of other spin states, by r²SCAN+rVV10 (1 atoms): 141 s on 8 vCPUs (AMD EPYC)."]}